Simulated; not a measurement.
{"formula": "VMoO5", "space_group": "P4/n", "property": "the gap and the moments in a hybrid functional", "method": {"name": "a hybrid functional, starting from the crystal as relaxed in r²SCAN+U+rVV10 (U = 1 eV on V and 2.7 eV on Mo)", "program": "dft", "settings": {"hybrid": "r2SCAN0"}, "run_in": "r²SCAN0", "as_run": ["The DFT code calculated the crystal as relaxed in r²SCAN+U+rVV10, with no atom moved and in its magnetic order, in r²SCAN0, which has 25% exact exchange at every range, with the rest of exchange and correlation from r²SCAN."], "in_general": "Bands and any moments are made self-consistent in the hybrid from the ground state's magnetic order, with atoms held and without spin–orbit coupling. The less a crystal screens, the more exact exchange it needs. In our tests against 125 nonmagnetic solids' measured gaps, HSE06 was mostly nearer where PBE0 gave under 5 eV, which averaged 0.5 too wide. PBE0 was nearer above. Beyond 6.5 eV both fell short. The DFT code gives the levels and the moments, and our own scripts find the band edges among them."}, "values": {"band_gap_by_r²SCAN0_in_eV": 4.44}, "structure": {"origin_choice": 2, "cell": {"a": 6.552, "c": 4.127}, "sites": [["V", "2c", 0.25, 0.25, 0.3434], ["Mo", "2a", 0.25, 0.75, 0], ["O", "2c", 0.25, 0.25, 0.7325], ["O", "8g", 0.0367, 0.6911, 0.7563]], "relaxed_in": "r²SCAN+U+rVV10 (U = 1 eV on V and 2.7 eV on Mo)", "starting_structure": "a measured one from the Crystallography Open Database"}, "notes_on_the_results": {"notes": ["The DFT code calculated the crystal as relaxed in r²SCAN+U+rVV10, with no atom moved and in its magnetic order, in r²SCAN0, which has 25% exact exchange at every range, with the rest of exchange and correlation from r²SCAN.", "Band gap (r²SCAN0): 4.44 eV, indirect, from X to M. The least direct gap is 4.48 eV, at M. r²SCAN+U+rVV10's own gap is 1.81 eV, and direct.", "Moments in r²SCAN0: V 0.73 (0.67 before) μB, with a net moment of 0.00 μB per formula unit."]}, "run_times": {"this_calculation": ["r²SCAN0 single point with band energies (14 atoms, 54 k-points, bands at 5 k-points, spin-polarised): 85 s on 16 vCPUs (AMD EPYC)."]}}